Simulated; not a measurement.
{"formula": "Pd4PtInGe", "space_group": "P4/mmm", "property": "relaxed structure and formation energy", "method": {"name": "r²SCAN", "program": "our DFT code", "known_error": "On alloys and other crystals with few anions or none in our tests, it missed measured formation enthalpies by 0.05 eV per atom and volumes by 1.5% on average. Its competing phases and elements may have used any of our builds. Put on one zero, their energies agreed within 0.13 meV per atom in nine of ten, but about one magnetic run in fifty ended in another state."}, "notes": ["A learned potential took the relaxation's first steps, and DFT finished it. No distortion of lower symmetry was looked for, except any that an order of spins or orbitals brings, so the crystal may be unstable against one.", "The values with spin–orbit coupling rest on a further run, with no atom moved. All the others leave it out. In our tests on six compounds, our DFT code and VASP differed by 0.01 eV per atom on average in the coupling's effect on the formation energy.", "The hull is built from a list of measured and predicted phases of these elements, in the same method. Most of those were relaxed by a learned potential and then loosely by DFT, which in a few left the potential's cell as it was.", "In our tests the cohesive energies of 22 transition metals missed by 0.4 eV per atom on average, and a compound carries its elements' errors in proportion.", "The states at the Fermi level are averaged over about 0.1 eV.", "The formation energy is relative to fcc Pd (ferromagnetic in r²SCAN, unlike the real metal; the moments lower that metal by about 10 meV per Pd atom), fcc Pt, tetragonal In and diamond Ge.", "Our list of phases has no other structure of this formula, so none was compared."], "structure": {"cell": {"a": 4.014, "c": 7.018}, "sites": [["Pd", "4i", 0, 0.5, 0.2888], ["Pt", "1a", 0, 0, 0], ["In", "1c", 0.5, 0.5, 0], ["Ge", "1b", 0, 0, 0.5]], "relaxed_in": "r²SCAN", "before_relaxation": {"source": "a calculated one from the Open Quantum Materials Database", "space_group": "P4/mmm", "cell": {"a": 4.061, "c": 7.074}, "sites": [["Pd", "4i", 0, 0.5, 0.2888], ["Pt", "1a", 0, 0, 0], ["In", "1c", 0.5, 0.5, 0], ["Ge", "1b", 0, 0, 0.5]]}}, "values": {"formation_energy_eV_per_atom": -0.502, "energy_above_hull_meV_per_atom": 12, "cohesive_energy_eV_per_atom": 4.55, "band_gap_eV": 0.0, "states_at_fermi_level_per_eV_per_atom": 0.28, "unenhanced_sommerfeld_coefficient_mJ_per_K2_per_mol_of_atoms": 0.67, "density_g_per_cm3": 11.87, "volume_Å3_per_atom": 16.16, "magnetic_order": "none", "formation_energy_with_spin_orbit_eV_per_atom": -0.489, "band_gap_with_spin_orbit_eV": 0.0, "states_at_fermi_level_with_spin_orbit_per_eV_per_atom": 0.3, "dimensions_of_bonding": 3, "is_polar": false, "nearest_neighbours_Å": {"Pd–Ge": 2.5, "Pt–In": 2.84}, "neighbours": {"Pd": "2 Ge at 2.50 Å (107° apart), 5 Pd (4 at 2.84 and 1 at 2.96 Å), 2 Pt at 2.85 Å and 2 In at 2.85 Å", "Pt": "4 In at 2.84 Å and 8 Pd at 2.85 Å [cuboctahedron]", "In": "4 Pt at 2.84 Å and 8 Pd at 2.85 Å [cuboctahedron]", "Ge": "8 Pd at 2.50 Å [cube]"}, "shortest_distances_of_other_pairs_Å": {"Pt–Ge": 3.51}, "lowest_mixture_of_other_formulas": [{"formula": "Pd5InGe", "space_group": "P4/mmm", "share_of_atoms": 0.75, "formation_energy_eV_per_atom": -0.524, "structure_is_from": "Alexandria"}, {"formula": "PdPt4InGe", "space_group": "P4/mmm", "share_of_atoms": 0.25, "formation_energy_eV_per_atom": -0.485, "structure_is_from": "OQMD"}], "energy_above_that_mixture_meV_per_atom": 12}, "notes_on_the_results": {"notes": ["No lower state came from starting with parallel spins."]}, "run_times": {"relaxation_and_ground_state": ["The learned potential PET-MAD, first guess at the structure, which DFT may not use (7 atoms): 16 s on 4 vCPUs (AMD EPYC).", "Our DFT code, r²SCAN single point, 5 runs (7 atoms): from 7 s (294 k-points, light settings) to 14 s (720 k-points) on 4 vCPUs (AMD EPYC), summing to 50 s.", "Our DFT code, r²SCAN relaxation (7 atoms, 384 k-points, 4 steps): 14 s on 4 vCPUs (AMD EPYC).", "Our DFT code, r²SCAN relaxation (7 atoms, 720 k-points, 4 steps): 7 s on 16 vCPUs (AMD EPYC).", "Our DFT code, r²SCAN single point with band energies (7 atoms, 384 k-points, bands at 193 k-points): 19 s on 4 vCPUs (AMD EPYC).", "Our DFT code, r²SCAN single point with density of states (7 atoms, 196 k-points, 1,568-point k-mesh for the density of states): 12 s on 4 vCPUs (AMD EPYC).", "Our DFT code, r²SCAN+SOC single point with density of states (7 atoms, 196 k-points, 1,568-point k-mesh for the density of states): 17 s on 16 vCPUs (AMD EPYC).", "Together these used 14 vCPU-minutes."]}}